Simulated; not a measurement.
{"formula": "Sr2MnGaO5", "space_group": "Ima2", "property": "spontaneous polarisation and its reversal", "method": {"name": "r²SCAN+U (U = 1.7 eV on Mn), by the Berry phase along a path from a relaxed non-polar structure, at 0 K", "program": "The DFT code, with our own scripts for that structure, the path, the branch and the barrier", "known_error": "In our tests on 22 ferroelectric phases, the polarisation at 0 K was typically 28% from the one measured at finite temperature and usually too high, by half or more in all five with barriers under 5 meV per atom. At worst it was 6.6 times the measured one in SrBi₂Ta₂O₉ and 3.5 times in Sn₂P₂S₆, or 1.9 and 2.3 times other published values, which we took up only after seeing those misses. No measurement tests the barrier or the field."}, "notes": ["The polarisation is the change from the reference, a non-polar structure halfway to the reversed crystal, on the one branch that the Berry phase follows over 6 points of a path from there to the crystal, which are interpolated and not relaxed. It is the charge that this route carries, and one that moves other atoms, or turns whole molecules, can give another size or the opposite sign.", "The shifts of the crystal's sites run from the reference to the crystal, and are measured from the mean of the O atoms.", "The reference is the top of the path. Another route could be easier.", "Of two possible references that were found, DFT was given only the one that a learned potential, PET-OMat, chose after relaxing each itself. No value here is the potential's.", "The remaining notes are on the crystal's structure and ground state.", "In our tests on oxides, the gap in r²SCAN with a U missed measured ones by 0.5 eV on average, and was about as often too wide as too narrow.", "r²SCAN+U can choose the wrong magnetic order, or give one to a crystal that really has none."], "caution": "Some of these results are doubtful; see the notes after them.", "structure": {"cell": {"a": 16.33, "b": 5.498, "c": 5.355}, "sites": [["Sr", "8c", 0.1122, 0.0134, 0], ["Mn", "4a", 0, 0, 0.5027], ["Ga", "4b", 0.25, 0.5695, 0.9601], ["O", "4b", 0.25, 0.6223, 0.6119], ["O", "8c", 0.0049, 0.7484, 0.7517], ["O", "8c", 0.1457, 0.0423, 0.5196]], "relaxed_in": "r²SCAN+U (U = 1.7 eV on Mn)", "starting_structure": "a measured one from the Crystallography Open Database"}, "values": {"spontaneous_polarisation_μC_per_cm2": 30.8, "switching_barrier_upper_bound_meV_per_atom": 65.3, "polar_well_depth_upper_bound_meV_per_atom": null, "ideal_switching_field_upper_bound_MV_per_cm": null, "its_components_along_the_axes_μC_per_cm2": {"c": -30.8}, "quanta_between_branches_μC_per_cm2": {"c": 35.7}, "shifts_along_the_polarisation_Å": {"Sr": 0.17, "Mn": 0.15, "Ga": 0.38, "O1": -0.43, "O2": 0.16, "O3": 0.06}, "reference_band_gap_eV": 1.6, "reference_energy_above_the_crystal_meV_per_atom": null, "reference_structure": {"space_group": "Imma", "cell": {"a": 5.255, "b": 16.597, "c": 5.502}, "sites": [["Sr", "8h", 0, 0.112, 0.4863], ["Mn", "4a", 0, 0, 0], ["Ga", "4e", 0, 0.25, 0.9292], ["O", "4e", 0, 0.25, 0.5978], ["O", "8g", 0.25, 0.5039, 0.25], ["O", "8h", 0, 0.1463, 0.0352]]}}, "ground_state": {"method": "r²SCAN+U", "program": "dft", "energy_above_hull_meV_per_atom": 0, "magnetic_order": "antiferromagnetic"}, "notes_on_the_results": {"notes": ["Relaxed with its symmetry held, the reference came out 65.3 meV per atom above the crystal. It is given with its own axes, origin and order of sites.", "The ideal field, which is too unsure to be given as a value, came out as 39.9 MV/cm, from the path's steepest slope of the energy against the polarisation, with the whole crystal turning over at once. Real crystals switch at far lower fields, by moving the walls between domains, if they don't break down first.", "The path has a gap at every point that was calculated.", "With a U this crystal's electrons have several states, which weren't searched again in the reference. That could therefore lie lower, so its energy, the well's depth and the field aren't given as values.", "The remaining notes are on the crystal's structure and ground state.", "Against the structure on which the magnetic orders were first compared, the lowest one's relaxation strains the crystal by up to 2.2% and shifts atoms by up to 0.06 Å."]}, "run_times": {"this_property": ["The learned potential PET-OMat, screening of polarisation-switching paths (18 atoms, 2 paths): 12 s on 4 vCPUs (AMD EPYC).", "r²SCAN+U relaxation (18 atoms, 36 k-points, spin-polarised, 9 steps): 75 s on 16 vCPUs (Intel Xeon).", "r²SCAN+U single point (18 atoms, 147 k-points, spin-polarised): 30 s on 16 vCPUs (AMD EPYC).", "r²SCAN+U single point with band energies, 2 runs (18 atoms, 147 k-points, spin-polarised): 32 s (bands at 89 k-points) and 58 s (bands at 11 k-points) on 16 vCPUs.", "r²SCAN+U single point with Berry-phase polarisation, 6 runs (18 atoms, 5×5×5 k-mesh, spin-polarised): 35 to 90 s each on 16 vCPUs, summing to 6.2 min.", "Together these used 2.5 vCPU-hours."]}}